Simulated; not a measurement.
{"formula": "MgO2", "space_group": "Pa-3", "property": "band gap under pressure", "method": {"name": "r²SCAN, from cells of slightly less and more volume with the shape and atoms relaxed, at 0 K", "program": "dft", "known_error": "In our tests of r²SCAN on nine mostly stiff crystals without moments, the gap's dE/d ln V was on average 1.0 eV from the measured one and its dE/dP 7 meV per GPa, though a soft crystal's error per GPa can be many times that."}, "notes": ["The remaining notes are on the crystal's structure and ground state.", "The gap in r²SCAN is typically 20 to 30% too narrow, by our tests."], "values": {"gap_slope_with_pressure_meV_per_GPa": 25.1, "gap_slope_with_log_volume_eV": -3.58, "least_direct_gap_slope_with_log_volume_eV": -3.92, "hydrostatic_bulk_modulus_GPa": 143}, "structure": {"cell": {"a": 4.834}, "sites": [["Mg", "4a", 0, 0, 0], ["O", "8c", 0.4112, 0.4112, 0.4112]], "relaxed_in": "r²SCAN", "starting_structure": "a calculated one from the Materials Project"}, "ground_state": {"method": "r²SCAN", "program": "dft", "energy_above_hull_meV_per_atom": 121, "band_gap_eV": 4.69, "magnetic_order": "none"}, "notes_on_the_results": {"notes": ["With 2% less and more volume (steps of 0.02 in ln V), and the shape and atoms relaxed, the pressure changes by +2.98 and −2.73 GPa, which is a bulk modulus of 143 GPa.", "The r²SCAN gap changes by +72 meV when squeezed and by −71 meV when stretched, so dE/d ln V is −3.58 eV and dE/dP is 25.1 meV per GPa.", "The least direct gap changes by +79 meV when squeezed and by −77 meV when stretched, so its dE/d ln V is −3.92 eV and its dE/dP is 27.5 meV per GPa."]}, "run_times": {"this_property": ["r²SCAN relaxation in a fixed cell, 3 runs (12 atoms, 432 k-points): from 2 s (1 step) to 4 s (3 steps) on 16 vCPUs (AMD EPYC), summing to 10 s.", "r²SCAN single point with band energies, 3 runs (12 atoms, 5×5×5 k-mesh, bands at 35 k-points): 5 to 7 s each on 4 vCPUs (Intel Xeon), summing to 17 s.", "Together these used 3.8 vCPU-minutes."]}}